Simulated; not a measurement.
{"title": "The residual resistivity of TiSi2 (C54) with Nb on sites of Ti, 6.2 for each 100 of all its sites, which is 19% of its Ti sites", "composition, at.%": {"Ti": 27.1, "Si": 66.7, "Nb": 6.2}, "the perfect crystal": "TiSi2 (C54), Fddd (70)", "series": ["The residual resistivity of TiSi2 (C54) with Nb on sites of Ti", "The residual resistivity of TiSi2 (C54) with defects, about 6 for each 100 of all the crystal's sites", "The residual resistivity of silicides with Nb on sites of the other element, about 6 for each 100 of all the crystal's sites"], "method": "The Kubo–Greenwood formula, summed by our own script on the levels and velocities of plane-wave PAW DFT in VASP 6.6.1, in r²SCAN, PBEsol and LDA, all on structures that PBEsol relaxed at 400 eV on 2×2×2 k-points. Each method has one self-consistent run on each cell, on 8 other inequivalent k-points, at 400 eV, with a Gaussian smearing of 0.1 eV and the PBE PAW datasets Si, Ti_pv and Nb_pv. The runs have no spin, and no moments were tried. A periodic cell conducts perfectly by itself, so each one's conductivity, as a mean over directions, was summed with an added scattering rate η of 0.1 to 0.5 eV (a Lorentzian's half width), and fitted to 1/(ρ + aη) + cη. The result is the cells' mean ρ, and the extrapolation is our own. The atoms are at rest, so it leaves out phonons, as well as grain boundaries, surfaces, spin–orbit coupling and localisation beyond the cell.", "structures found by": "Three supercells of different shapes each had 70 Ti and 140 Si sites. In each, 13 random Ti atoms were replaced by Nb. Each cell was shaken and relaxed on the learned potential PET-MAD, and PBEsol then relaxed its atoms and its cell. The disorder is frozen in, and wasn't annealed. We didn't calculate whether the crystal would hold so much, or would hold it in this form, so a real film may instead have other defects, clusters or a second phase.", "our tests": "We compared about 680 of our results with about 3 defects for each 100 sites, in PBEsol, with the dilute limit by another method and program, which they needn't match exactly. In hosts with ample carriers, about 530 defects with no spin gave a median of 0.99 times that limit, with four fifths between 0.78 and 1.22 times, and all between 0.3 and 2.5. Another 70 weak scatterers, whose limit is under 5 µΩ·cm, gave 0.8 to 2.3 times, and 34 that were run with spin 0.2 to 1.9. In semimetals and other hosts with few carriers, 46 gave 0.1 to 3.3 times. That leaves out the cases that we call unresolved and ten whose guests lay in another place, and no larger amount was compared. The functionals share these errors, so their spread is no bound on them.", "lab check": "This method narrowly passed its lab check on crystals. r²SCAN (or PBEsol, for three with moments) was off by a factor of 1.32 on average, where our limit for passing is 1.35, against the measured residual resistivities of 21 crystals with 2 to 26% of vacancies or solutes. It gave 0.6 to 1.3 times the measured value, but 3.5 times for one nitride whose perfect crystal is unstable. It put in the right order all ten pairs that differ only in amount, and whose measured values differ by over 20%. None had interstitials or exchanged atoms, and none was of NiAl, TiN, Ru, Mo, Rh or Ir.", "doubts": ["The perfect crystal should give zero, but gives 1.1 µΩ·cm in r²SCAN, 1.4 µΩ·cm in PBEsol and 1.4 µΩ·cm in LDA, as the fit can take low transitions between a crystal's own bands for scattering. This value may be too high by about as much.", "Some of these results are doubtful; see the notes after them."], "the methods' range, as % of their mean": 2, "each element's rough share of the states at the Fermi level within the atoms' spheres, in r²SCAN, %": {"Ti": 70, "Si": 17, "Nb": 12}, "the first cell": {"vectors, Å": [[-4.777, -12.296, 4.264], [4.78, 4.1, 12.799], [-11.942, 8.197, 4.264]], "atoms, Å": [["Si", -15.52, -3.39, 10.66], ["Si", -3.6, -8.94, 6.37], ["Si", -14.33, -2.79, 12.79], ["Si", -2.36, -5.42, 8.52], ["Si", -3.55, -3.37, 6.37], ["Si", -3.58, -0.72, 6.4], ["Si", -2.37, -2.74, 8.53], ["Si", -2.39, 2.78, 8.55], ["Si", -1.18, 0.7, 6.4], ["Si", -1.19, 3.38, 6.38], ["Si", 0.0, 1.32, 8.53], ["Si", -4.81, -5.42, 12.81], ["Si", -3.58, -7.43, 10.66], ["Si", -3.58, -4.86, 10.66], ["Si", -2.38, -6.86, 12.8], ["Si", -2.39, -1.31, 12.8], ["Si", -1.17, -3.36, 10.64], ["Si", -1.19, -0.71, 10.67], ["Si", 0.0, -2.73, 12.8], ["Si", -0.02, 2.79, 12.78], ["Si", 1.2, 0.71, 10.67], ["Si", 1.22, 3.37, 10.69], ["Si", 2.42, 1.32, 12.78], ["Si", -2.39, -5.44, 17.07], ["Si", -1.21, -7.47, 14.96], ["Si", -1.17, -4.83, 14.95], ["Si", -4.77, -10.97, 4.27], ["Si", -4.78, -5.44, 4.26], ["Si", 1.18, -3.38, 14.95], ["Si", 1.2, -0.72, 14.93], ["Si", -2.4, -6.85, 4.26], ["Si", -2.36, -1.32, 4.28], ["Si", -1.17, -3.39, 2.13], ["Si", -1.17, -0.7, 2.13], ["Si", -11.94, 5.45, 8.53], ["Si", -4.79, -9.57, 8.53], ["Si", -5.97, 0.73, 6.37], ["Si", -5.99, 3.4, 6.4], ["Si", -4.78, 1.33, 8.55], ["Si", -9.56, -5.44, 12.8], ["Si", -3.58, 4.82, 6.4], ["Si", -8.34, -4.82, 10.68], ["Si", -2.41, 5.44, 8.53], ["Si", -7.17, -1.34, 12.8], ["Si", -5.99, -3.37, 10.68], ["Si", -5.95, -0.73, 10.69], ["Si", -4.79, -2.74, 12.8], ["Si", -4.8, 2.79, 12.78], ["Si", -3.58, 0.71, 10.67], ["Si", -3.58, 3.4, 10.67], ["Si", -2.37, 1.33, 12.78], ["Si", -2.39, 6.86, 12.8], ["Si", -1.21, 4.85, 10.69], ["Si", -5.98, -4.8, 14.94], ["Si", 0.0, 5.44, 12.8], ["Si", -4.77, -1.34, 17.06], ["Si", -3.6, -3.37, 14.96], ["Si", -3.59, -0.73, 14.93], ["Si", -2.39, -2.76, 17.06], ["Si", -7.14, -1.31, 4.28], ["Si", -1.19, 0.69, 14.93], ["Si", -1.19, 3.41, 14.93], ["Si", -4.8, -2.79, 4.28], ["Si", -4.8, 2.78, 4.24], ["Si", -3.58, 0.73, 2.13], ["Si", -8.36, -8.89, 6.39], ["Si", -2.37, 1.31, 4.24], ["Si", -7.17, -5.46, 8.53], ["Si", -5.97, -7.49, 6.39], ["Si", -5.99, -4.84, 6.37], ["Si", -4.8, -6.87, 8.52], ["Si", -4.75, -1.32, 8.53], ["Si", -8.36, 4.81, 6.39], ["Si", -13.13, -4.81, 10.66], ["Si", -7.14, 5.42, 8.51], ["Si", -11.92, -1.35, 12.79], ["Si", -10.77, -3.37, 10.69], ["Si", -10.73, -0.73, 10.68], ["Si", -9.54, -2.77, 12.8], ["Si", -9.54, 2.76, 12.79], ["Si", -8.38, 0.73, 10.68], ["Si", -8.36, 3.38, 10.66], ["Si", -7.16, 1.34, 12.8], ["Si", -7.14, 6.87, 12.82], ["Si", -5.95, 4.81, 10.67], ["Si", -5.95, 7.5, 10.66], ["Si", -4.77, 5.45, 12.8], ["Si", -9.53, -1.36, 17.06], ["Si", -8.35, -3.39, 14.93], ["Si", -8.36, -0.71, 14.93], ["Si", -7.16, -2.76, 17.06], ["Si", -7.14, 2.75, 17.06], ["Si", -5.99, 0.7, 14.93], ["Si", -5.99, 3.4, 14.93], ["Si", -4.8, 1.3, 17.08], ["Si", -9.55, 2.77, 4.26], ["Si", -3.58, 4.83, 14.93], ["Si", -3.58, 7.51, 14.93], ["Si", -7.17, 1.35, 4.26], ["Si", -11.96, -5.46, 8.53], ["Si", -10.75, -7.49, 6.39], ["Si", -10.77, -4.84, 6.38], ["Si", -9.56, -6.88, 8.53], ["Si", -9.56, -1.34, 8.53], ["Si", -8.34, -3.37, 6.37], ["Si", -8.39, -0.73, 6.38], ["Si", -7.17, -2.76, 8.53], ["Si", -7.16, 2.78, 8.53], ["Si", -13.13, 0.77, 10.66], ["Si", -1.19, -4.8, 6.39], ["Si", -11.92, 1.34, 12.8], ["Si", 0.01, -1.35, 8.53], ["Si", -10.76, 4.8, 10.66], ["Si", -10.76, 7.49, 10.66], ["Si", -9.58, 5.41, 12.81], ["Si", 2.39, 2.73, 8.54], ["Si", -8.36, 8.92, 10.66], ["Si", -13.14, -0.76, 14.93], ["Si", -7.15, 9.51, 12.8], ["Si", 0.01, -5.43, 12.8], ["Si", -10.73, 0.73, 14.91], ["Si", -10.77, 3.37, 14.9], ["Si", -9.53, 1.32, 17.06], ["Si", -9.54, 6.88, 17.06], ["Si", -8.33, 4.84, 14.91], ["Si", -8.36, 7.49, 14.93], ["Si", -7.15, 5.45, 17.06], ["Si", -7.16, 10.95, 17.06], ["Si", -5.96, 8.9, 14.93], ["Si", -10.72, -0.74, 19.22], ["Si", -9.56, 5.43, 4.26], ["Si", -14.35, -1.35, 8.53], ["Si", -8.36, 0.7, 19.2], ["Si", -13.14, -0.77, 6.39], ["Si", -11.96, -2.78, 8.53], ["Si", -11.94, 2.79, 8.52], ["Si", -10.73, 0.74, 6.37], ["Si", -10.74, 3.39, 6.39], ["Si", -9.55, 1.37, 8.53], ["Si", -9.57, 6.87, 8.51], ["Ti", -1.19, -6.15, 10.66], ["Ti", -1.19, 2.05, 10.66], ["Ti", -2.39, 0.0, 8.53], ["Ti", -3.58, -6.14, 14.93], ["Ti", -1.2, -2.05, 14.93], ["Ti", 0.01, 0.0, 12.8], ["Ti", -5.97, -10.24, 6.39], ["Ti", 2.39, 4.1, 12.81], ["Ti", -3.59, -6.15, 6.4], ["Ti", -4.78, -8.2, 4.27], ["Ti", -1.19, -2.05, 6.41], ["Ti", -2.38, -4.1, 4.25], ["Ti", 1.2, 2.05, 6.4], ["Ti", 0.0, 0.0, 4.27], ["Ti", -3.58, 6.16, 10.67], ["Ti", -4.78, 4.1, 8.53], ["Ti", -5.97, -2.05, 14.93], ["Ti", -7.17, -4.1, 12.81], ["Ti", -4.77, 0.01, 12.8], ["Ti", -1.19, 6.15, 14.93], ["Ti", -2.39, 4.1, 12.8], ["Ti", -8.36, -6.15, 6.4], ["Ti", -4.78, -4.1, 17.07], ["Ti", -5.97, -2.05, 6.41], ["Ti", -7.17, -4.1, 4.25], ["Ti", -4.77, 0.0, 4.26], ["Ti", -5.97, -6.15, 10.66], ["Ti", -7.17, -8.2, 8.52], ["Ti", -3.58, -2.05, 10.67], ["Ti", -10.75, -2.05, 14.93], ["Ti", -11.95, -4.11, 12.8], ["Ti", -8.36, 2.05, 14.93], ["Ti", -9.55, 0.0, 12.8], ["Ti", -5.96, 6.15, 14.94], ["Ti", -7.17, 4.1, 12.79], ["Ti", -8.36, -2.05, 19.2], ["Ti", -4.77, 8.2, 12.8], ["Ti", -10.75, -2.05, 6.4], ["Ti", -7.17, 0.0, 17.05], ["Ti", -8.36, 2.05, 6.4], ["Ti", -4.77, 4.1, 17.05], ["Ti", -5.96, 6.16, 6.39], ["Ti", -7.17, 4.1, 4.26], ["Ti", -8.36, -2.05, 10.67], ["Ti", -5.98, 2.05, 10.67], ["Ti", 1.2, -2.04, 10.67], ["Ti", -11.94, 4.1, 12.79], ["Ti", -8.35, 10.25, 14.93], ["Ti", -9.55, 8.19, 12.8], ["Ti", -10.75, 2.04, 19.2], ["Ti", -13.14, 2.05, 6.4], ["Ti", -10.74, 6.15, 6.39], ["Ti", -7.16, 8.2, 17.06], ["Ti", -13.14, -2.04, 10.66], ["Ti", -14.33, -4.1, 8.54], ["Ti", -10.75, 2.05, 10.66], ["Ti", -9.55, 4.1, 8.53], ["Nb", -2.39, -8.21, 8.52], ["Nb", 0.0, 4.09, 8.54], ["Nb", -2.39, -4.09, 12.8], ["Nb", -3.58, -2.05, 2.13], ["Nb", -3.58, 2.05, 14.93], ["Nb", -3.58, 2.05, 6.4], ["Nb", -4.78, -4.1, 8.52], ["Nb", -9.56, -4.11, 8.53], ["Nb", -7.16, 0.0, 8.53], ["Nb", -11.94, 0.0, 17.07], ["Nb", -9.55, 4.1, 17.06], ["Nb", -11.94, 0.0, 8.53], ["Nb", -8.36, 6.15, 10.67]]}, "notes_on_the_results": {"doubts": ["In r²SCAN, PBEsol and LDA a higher range of η moves the value by over 20%."]}, "run_times": ["relaxations with the learned potential PET-MAD, and not DFT, 4 runs (210 atoms): 22 to 32 s each on 4 vCPUs (AMD EPYC, Intel Xeon).", "PBEsol relaxation, in VASP, 4 runs (210 atoms): 601 to 1,906 s each on 32 vCPUs (AMD EPYC, Intel Xeon).", "r²SCAN single point with optical matrix elements, in VASP, 6 runs (210 atoms): 2,737 to 4,138 s each on 32 vCPUs (AMD EPYC).", "PBEsol single point with optical matrix elements, in VASP, 6 runs (210 atoms): 1,251 to 2,393 s each on 32 vCPUs (AMD EPYC, Intel Xeon).", "LDA single point with optical matrix elements, in VASP, 6 runs (210 atoms): 875 to 2,477 s each on 32 vCPUs (AMD EPYC, Intel Xeon)."]}